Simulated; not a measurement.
{"formula": "YCdCr2O8", "space_group": "I-4m2", "property": "orbital make-up of the electronic states", "method": {"name": "r²SCAN+U (U = 1 eV on Cr), with Löwdin's projections of the states", "program": "our DFT code", "known_error": "In our tests on eleven compounds of Cr to Ni, VASP's U, which acts on other orbitals than our DFT code's, gave the d states 1 to 9 points more of the valence edge, in one made the lowest empty state another band's, and moved the d states' centre up by up to 0.4 eV and the anion's p down by up to 0.6 in the five where those were compared, while another choice of orbitals often changes a share by 10 to 60% of itself."}, "notes": ["Our DFT code projects the states on free atoms' orbitals, made orthogonal by Löwdin's method, and our own script averages over energy, so counts and shares are approximate.", "A shell's centre is the mean energy of the middle 80% of its filled states, over all its element's atoms, and its marks are the means around their 10% and 90% points. Its count includes its share of the bonds, so a formally empty shell has one too.", "What a shell has below the lowest energy that is counted, as in the 2s bands of N, O and F, is left out, so its count can be short.", "In our tests against measurement (in arXiv:1505.05245 and arXiv:2007.11150), r²SCAN put the d states of Zn and Cd 1.6 to 3.2 eV too high.", "Energies are from the Fermi level, and states are counted down to −12 eV, or −17 for Cd 4d. A shell may have gaps between its marks, so its centre is a mean and needn't be a level. Weight in a distant band can pull a mark far out, and the centre too.", "The U lowers the filled states of the shell that it acts on and raises the empty ones, so these figures depend on its size.", "Densities of states are of both spins, and are converged to about 5%, except beside narrow peaks and in dips. Those at the Fermi level are averaged over about 0.1 eV, so beside a steep edge they take in its tail.", "The rest of the states lies in shells that aren't named, such as most elements' outer s, or in no orbital, as between the atoms. Most metals' empty p shells aren't projected on, so their neighbours' counts and shares take in part of that weight.", "The d shell of Y is wide enough to take in part of the neighbours' states, so its weight in the filled states and at the Fermi level can be too high.", "The remaining notes are on the crystal's structure and ground state.", "r²SCAN+U can choose the wrong magnetic order, or give one to a crystal that really has none."], "caution": "The crystal's structure or ground state is in some doubt; see the notes after the results.", "structure": {"cell": {"a": 7.112, "c": 6.234}, "sites": [["Y", "2a", 0, 0, 0], ["Cd", "2c", 0, 0.5, 0.25], ["Cr", "2b", 0, 0, 0.5], ["Cr", "2d", 0, 0.5, 0.75], ["O", "8i", 0.1803, 0, 0.6654], ["O", "8i", 0.3114, 0, 0.0855]], "relaxed_in": "r²SCAN+U (U = 1 eV on Cr)", "starting_structure": "a calculated one from the Alexandria database"}, "values": {"filled_shells": {"Y 4d": {"electrons_per_atom": 1.1, "centre_eV": -4.91, "lower_mark_eV": -6.6, "upper_mark_eV": -3.0}, "Cd 4d": {"electrons_per_atom": 9.9, "centre_eV": -8.16, "lower_mark_eV": -8.6, "upper_mark_eV": -6.3}, "Cr 3d": {"electrons_per_atom": 3.9, "centre_eV": -5.63, "lower_mark_eV": -6.9, "upper_mark_eV": -3.1}, "O 2p": {"electrons_per_atom": 4.8, "centre_eV": -4.34, "lower_mark_eV": -6.5, "upper_mark_eV": -2.5}}, "states_at_the_fermi_level_per_eV_per_atom": 0.066, "mean_states_per_eV_per_atom_in_ranges_from_the_fermi_level": {"−1.5 to 0 eV": 0.055, "−0.3 to 0 eV": 0.25, "0 to 0.3 eV": 0.053, "0 to 1.5 eV": 0.3}, "shares_at_the_fermi_level_percent": {"Cr 3d": 49, "O 2p": 41, "Y 4d": 3, "the rest": 7}, "states_at_the_fermi_level_per_eV_per_atom_of_its_element": {"Y 4d": 0.027, "Cd 4d": 0.001, "Cr 3d": 0.2, "O 2p": 0.041}}, "ground_state": {"method": "r²SCAN+U", "program": "our DFT code", "energy_above_hull_meV_per_atom": 26, "magnetic_order": "ferromagnetic", "kind_of_order_is_decided_in_this_method": false}, "notes_on_the_results": {"notes": ["Within 1.5 eV of the Fermi level the density of states, per eV and atom and averaged over about 0.1 eV, is highest (0.95) at +0.75 eV. It stays above half of that from +0.38 to +0.88 eV. Unaveraged, it is under 0.002, as in a gap or a very light band, from about −2.06 to −0.41 eV.", "The remaining notes are on the crystal's structure and ground state.", "The magnetic order is undecided, since the lowest states are too close to rank with confidence.", "The gap depends on the order: in r²SCAN+U and on the same k-points, another state, with opposed spins and no net moment, has a gap of 0.26 eV.", "The Cr ions lie on a symmetry axis and, by a rough count from the net moment, may have their d level partly filled, and no run started from a Jahn–Teller distortion that alternates from ion to ion. So r²SCAN+U could have missed a gap that needs such a distortion, or an order of the orbitals or charges.", "The electrons with a U may settle in several states, and this is the lowest that a search found in this cell.", "The crystal comes out as a metal with its U, which suits insulators: a U favours moments, and an order of charges or orbitals that would open a gap can be missed."]}, "run_times": {"this_property": ["Our DFT code, r²SCAN+U single point with density of states (12 atoms, 8×8×8 k-mesh, 14×14×14 k-mesh for the density of states, spin-polarised): 1.7 min on 16 vCPUs (Intel Xeon)."]}}